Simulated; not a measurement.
{"formula": "Ba(H2S)(SH)2", "space_group": "Pmc2_1", "property": "Bader charges", "method": {"name": "r²SCAN+rVV10, with Bader's analysis of the density", "program": "our DFT code", "known_error": "In our tests on over 100 crystals, our DFT code's and VASP's mean charges of an element differed by 0.01 e in the median, and by about 0.3 e at most, in perchlorates, where our DFT code's match a calculation with all the electrons."}, "notes": ["Sites are numbered by element in the order of the structure's list, and are given only where an element's atoms differ by 0.05 e or more.", "A Bader charge is not an oxidation state: in a salt it's usually smaller, and in an alloy it also counts how the atoms share the space.", "Our own script averages the atoms' charges, and gives any maximum of the density on a bond between two like atoms of a non-metal or metalloid to those atoms.", "The remaining notes are on the crystal's structure and ground state.", "The gap in r²SCAN+rVV10 is typically 20 to 30% too narrow, by our tests."], "values": {"mean_charges_e": {"Ba": 1.53, "H": 0.04, "S": -0.56}, "charges_of_unlike_sites_e": {"H1": -0.05, "H2": -0.04, "H3": 0.13, "S1": -0.36, "S2": -0.7, "S3": -0.62}, "mean_basin_volumes_Å3": {"Ba": 27.0, "H": 6.4, "S": 31.3}}, "structure": {"cell": {"a": 4.536, "b": 8.057, "c": 8.242}, "sites": [["Ba", "2a", 0, 0.1374, 0], ["H", "2b", 0.5, 0.197, 0.3488], ["H", "2b", 0.5, 0.471, 0.8446], ["H", "4c", 0.2173, 0.3704, 0.5777], ["S", "2a", 0, 0.2579, 0.6179], ["S", "2b", 0.5, 0.0475, 0.2757], ["S", "2b", 0.5, 0.4178, 0.9995]], "relaxed_in": "r²SCAN+rVV10", "starting_structure": "a calculated one from the Open Quantum Materials Database"}, "ground_state": {"method": "r²SCAN+rVV10", "program": "our DFT code", "energy_above_hull_meV_per_atom": 0, "magnetic_order": "none"}, "notes_on_the_results": {"notes": ["The basins leave out 3% of the cell, where the density is under 0.001 electrons per bohr³."]}, "run_times": {"this_property": ["Our DFT code, r²SCAN+rVV10 single point with Bader charges (16 atoms, 128 k-points): 57 s on 4 vCPUs (Intel Xeon)."]}}